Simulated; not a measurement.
{"formula": "Ba2TiO4", "space_group": "P2_1/c", "property": "point defect", "of": {"defect": "Ti vacancy"}, "method": {"name": "r²SCAN supercell at one k-point, searched from several starting structures in PBEsol, corrected for its size, and set against HSE06's band edges, with the energies of the states that are stable or nearly so from a larger supercell of 112 atoms", "program": "VASP 6.6.1, with our DFT code for the band edges and the permittivity, and pydefect 0.10.1 for the correction", "known_error": "This sort of defect wasn't checked systematically, but donors' levels deeper than 0.1 eV were 0.4 eV from measured ones on average, and anion vacancies' 0.6 eV, and localised holes were up to 0.8 eV too deep; formation energies were 0.5 eV off for Schottky and Frenkel pairs, nearly all in halides, and a like calculation of neutral oxygen vacancies was 0.8 eV off; those tests had no larger supercell."}, "notes": ["Charges from +4 to −4 were calculated, in a supercell of 56 atoms whose images lie 9.8 Å apart. There, at one mean-value k-point, away from Γ, VASP relaxed 72 defect structures with PBEsol, and then, with r²SCAN, the best at each charge that the defect held. A relaxation stops, often at its first step in the second functional, once it is predicted to gain under 4 meV more in the first or 8 meV in the second, and that gain is counted. One that runs out of steps may have up to 50 meV left. The size correction (after Kumagai and Oba) uses a static permittivity of 13.0 to 16.5 by axis.", "The remaining notes are on the crystal's structure and ground state.", "In a wide-gap oxide of Ti, V, Nb, Ta, Mo or W, the gap in r²SCAN is typically 0 to 15% below the measured edge of absorption, by our tests."], "caution": "Some of these results are doubtful; see the notes after them.", "values": {"host_band_gap_eV": 5.74, "stable_charges": [3, 2, 1, 0, -2, -3, -4], "further_charges_may_be_stable": true, "transition_levels": [{"charges": "+3/+2", "above_valence_band_eV": 0.79, "below_conduction_band_eV": 4.94}, {"charges": "+2/+1", "above_valence_band_eV": 1.54, "below_conduction_band_eV": 4.19}, {"charges": "+1/0", "above_valence_band_eV": 1.99, "below_conduction_band_eV": 3.74}, {"charges": "0/-2", "above_valence_band_eV": 2.41, "below_conduction_band_eV": 3.32}, {"charges": "-2/-3", "above_valence_band_eV": 2.92, "below_conduction_band_eV": 2.81}, {"charges": "-3/-4", "above_valence_band_eV": 3.02, "below_conduction_band_eV": 2.71, "kind": "hole localised at the defect"}], "formation_energy_with_fermi_level_at_valence_band_top_eV": {"+3": -1.46, "+2": -0.66, "+1": 0.88, "0": 2.87, "-1": 5.44, "-2": 7.7, "-3": 10.62, "-4": 13.64}, "formation_energy_with_fermi_level_in_mid_gap_eV": 1.96, "growth_for_these_energies": {"favours_the_defect": "most", "chemical_potentials_from_elements_at_0_K_eV": {"Ti": -9.65}, "in_equilibrium_with": ["O₂ gas at 1000 K and 1 bar", "solid Ba₃TiO₅ from the Materials Project"]}, "opposite_growth": {"chemical_potentials_from_elements_at_0_K_eV": {"Ti": -0.13}, "in_equilibrium_with": ["elemental Ba", "solid Ti₃O from the Materials Project"], "adds_to_formation_energy_eV": 9.52}, "unpaired_electrons": {"+3": 1, "+2": 0, "+1": 1, "0": 0, "-2": 0, "-3": 1, "-4": 0}, "capture_of_a_carrier": {"charge_before": -3, "captures": "electron", "zero_phonon_line_eV": 2.71, "relaxation_energy_eV": 0.99, "mean_phonon_energy_meV": 34, "huang_rhys_factor": 29.4, "classical_barrier_to_nonradiative_capture_eV": 0.75, "emission_peak_if_radiative_eV": 1.72, "emission_width_at_300_K_eV": 0.57}}, "structure": {"cell": {"a": 6.148, "b": 7.682, "c": 11.873, "beta": 117.45}, "sites": [["Ba", "4e", 0.0251, -0.0011, 0.3007], ["Ba", "4e", 0.3069, 0.1594, 0.0743], ["Ti", "4e", 0.3434, 0.72, 0.0828], ["O", "4e", 0.1424, 0.6755, 0.6375], ["O", "4e", 0.2591, 0.6813, 0.4281], ["O", "4e", 0.2791, 0.0091, 0.5655], ["O", "4e", 0.3336, 0.2397, 0.8116]], "relaxed_in": "r²SCAN", "starting_structure": "a measured one from the Crystallography Open Database"}, "ground_state": {"method": "r²SCAN", "program": "our DFT code", "energy_above_hull_meV_per_atom": 0, "magnetic_order": "none"}, "notes_on_the_results": {"notes": ["Aligned by the mean electrostatic potential, HSE06's valence-band top lies 0.70 eV below r²SCAN's, and its conduction-band bottom 0.29 eV above r²SCAN's, whose gap is 4.75 eV with the supercell's settings. Unless it is said below, a deep level stays put while those edges move, so its depth changes by that edge's shift.", "With r²SCAN, VASP also relaxed the states that are stable or nearly so in a larger supercell, of 112 atoms whose images lie 13.1 Å apart, and corrected them likewise. That changed their energies by −0.03 eV at +3, −0.04 eV at +2, −0.03 eV at +1, −0.07 eV at 0, −0.01 eV at −1, −0.19 eV at −2, −0.17 eV at −3 with the hole trapped and −0.23 eV at −4. The results include those changes, while the structures, the relaxation that follows a capture and any other state's energy are the first cell's. Counting from the valence-band top, the first cell alone gave (+3/+2) at 0.81 eV; (+2/+1) at 1.53 eV; (+1/0) at 2.03 eV; (0/−2) at 2.47 eV; (−2/−3) at 2.90 eV; (−3/−4) at 3.09 eV. A still larger cell might move the formation energy by up to as much again, either way.", "The level (0/−2) takes more than one electron at once (negative U), and there the charge −1 lies 0.16 eV higher. At the level (−3/−4) the hole is localised on a single O (one with 4 Ba neighbours). Its energy is taken from the orbital that it empties, in the distorted cell with that orbital filled, since r²SCAN would spread it out, and moves with the valence-band top from r²SCAN to HSE06.", "At a charge of −4, one Ba atom nearby moves 1.6 Å towards the site, and then has 5 O at 2.45 to 2.89 Å. At a charge of −2, one O atom nearby moves 1.6 Å, and then has 1 O at 1.51 Å. At a charge of 0, one O atom nearby moves 1.8 Å, into the empty site, and then has 2 O at 1.46 to 1.50 Å. At a charge of +1, with one unpaired electron and 90% of the atoms' spin on three O, one O atom nearby moves 1.7 Å, and then has 1 O at 1.41 Å, while one other O atom moves 1.1 Å, and 4 atoms have between them formed 2 O–O bonds of 1.41 to 1.45 Å. At a charge of +2, one O atom nearby moves 1.7 Å, into the empty site, and then has 2 O at 1.40 to 1.58 Å, while one other O atom moves 1.2 Å towards the site, and 4 atoms have between them formed 3 O–O bonds of 1.40 to 1.58 Å. At a charge of −3 the defect has the localised hole. 80% of its orbital is on one O, with 9% on one Ba nearby. The O's 4 bonds to Ba, of 2.37 to 2.73 Å, lengthen by between 0.12 and 0.24 Å. The O moves 0.21 Å relative to those neighbours.", "At a charge of −3 the defect can capture an electron from the conduction-band bottom, which frees 2.71 eV. The atoms then move, by 5.6 amu^½ Å in mass-weighted distance, and give 0.99 eV to phonons, so the emission peaks at 1.72 eV. Of that relaxation, 0.37 eV is the correction for the cell's size, mostly for the ions' polarisation beyond it. The motion and its forces are only those within the cell. By the forces that set off that motion, the phonons' mean energy is 34 meV, and so the Huang–Rhys factor is 29. That makes the band 0.43 eV wide at half its height in the cold, and 0.57 eV at 300 K. The two states' parabolas cross 0.75 eV up, which is the classical barrier to capture without light. Any error in HSE06's gap passes into these energies. Stiff modes rule the phonons' mean energy, so the Huang–Rhys factor is a lower bound. The electron is taken from its band's edge, though by this method it first traps itself in this crystal, by 0.67 eV, which would lower the zero-phonon line by as much. In our tests in GaN, this method's emission peaks were 0.15 to 0.9 eV too low.", "At a charge of +4 at least one starting structure didn't settle, or rearranged the whole cell, and is left out. At a charge of −2 or above, the vacancy's holes can bond the anions around it in many ways. So further starting structures brought those anions together, or moved one towards the empty site. The most promising new structures, if any, were also relaxed in r²SCAN, and count where it finds them clearly lower. A still lower one isn't ruled out.", "These further numbers aren't settled. A state at a charge of +4 isn't counted, since this method can't put a further, loosely held hole on the same footing as the trapped first one. If it is counted, then by r²SCAN's own states, at +4, +3, +2, +1, 0, −1, −2, −3 and −4, without the trapped one, (+4/+3) lies 0.45 eV above the valence-band top.", "By this method a hole also traps itself in the perfect crystal, by 0.72 eV, so no more than the rest of its depth binds it to the defect.", "O₂ is taken as no richer than at 1000 K and 1 bar, and all else is at 0 K. With the Fermi level less than 0.49 eV above the valence-band top, or less than 2.32 eV below the conduction-band bottom, its energy is below zero, so it would form until it had pushed the Fermi level back.", "The size correction reaches 2.7 eV in the first supercell, so the energy at a charge of −4 is less sure. By this method, the last hole at a charge of +3 is bound hardly more deeply, if at all, than one that traps itself in the perfect crystal, which gains 0.72 eV with its self-interaction avoided. So it may belong or pass to the host, and that charge may not be stable. The charge −3 is stable by only 0.05 eV, which is within this method's error, so it may not be stable at all. Its structure at a charge of +3 isn't described here, and may differ by bonds that are broken or made. Only the nearest neighbours are listed, so longer bonds may be left out. In such a compound of Ti, HSE06's gap may be too wide as well as too narrow, and the levels' depths err with it. The edges' error also passes into the formation energies of charged states, and of those with a shallow or localised carrier."]}, "run_times": {"this_property": ["Our DFT code, r²SCAN single point (28 atoms, 24 k-points): 14 s on 4 vCPUs (AMD EPYC).", "Our DFT code, HSE06 single point with band energies (28 atoms, 12 k-points, bands at 7 k-points): 4.8 min on 16 vCPUs (AMD EPYC).", "Our DFT code, r²SCAN single point with band energies (28 atoms, 40 k-points, bands at 4 k-points): 10 s on 16 vCPUs (AMD EPYC).", "Our DFT code, r²SCAN DFPT Γ-point phonons, permittivity and Born charges with their ground state (28 atoms, 24 k-points, further k-points of its own for the field's response): 1.8 min on 16 vCPUs (AMD EPYC).", "pydefect, finite-size charge corrections, 79 runs: 2 to 6 s each on 4 vCPUs, summing to 2.9 min.", "Its runs, timed or not, include those on the perfect crystal, and any on an element, but not those behind its hull of competing phases."]}}